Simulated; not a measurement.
{"formula": "CoIr2", "space_group": "Cm", "property": "electric field gradients and quadrupole couplings", "method": {"name": "r²SCAN", "program": "dft", "known_error": "These runs use the DFT code's usual PAW data, as the ground state did."}, "notes": ["The gradients are for atoms at rest. Vzz is the tensor's principal value of largest size. A coupling is the size of eQVzz/h, for the isotope's tabulated quadrupole moment Q (Stone, IAEA, INDC(NDS)-0833, 2021). A site's number counts its element's sites in the structure's order.", "Spin–orbit coupling is left out, which can move the gradients at and beside Ir. In our tests it moved some heavy elements' by next to nothing, and Bi's in Bi₂Se₃ by over half.", "The gradients are those of the magnetic state, whose order, uneven filling of the orbitals or slight distortion can give a site a gradient or an asymmetry that the structure's symmetry forbids. Where it makes a site's atoms differ, the largest is given. An NQR line leaves out the hyperfine field of that order, which would split it.", "The remaining notes are on the crystal's structure and ground state.", "r²SCAN puts the magnetic metals Cr, Fe and Co too low in energy beside many of their compounds, so one that has been made can seem unstable, most of all where that element is among its competing phases.", "r²SCAN can give a metal moments that are too large, or that the real one lacks, and can choose the wrong order."], "caution": "Some of these results are doubtful; see the notes after them.", "structure": {"cell": {"a": 9.701, "b": 2.691, "c": 6.326, "beta": 103.87}, "sites": [["Co", "2a", 0, 0, 0], ["Co", "2a", 0.3375, 0, 0.6791], ["Ir", "2a", 0.0577, 0, 0.6238], ["Ir", "2a", 0.3924, 0, 0.284], ["Ir", "2a", 0.6686, 0, 0.3386], ["Ir", "2a", 0.7258, 0, 0.9492]], "relaxed_in": "r²SCAN", "starting_structure": "a calculated one from the Alexandria database"}, "values": {"sites": {"Co1": {"Vzz_1e21_V_per_m2": -1.44, "asymmetry": 0.74, "isotope": "59Co", "quadrupole_coupling_size_MHz": 14.7, "highest_NQR_line_MHz": 2.96}, "Co2": {"Vzz_1e21_V_per_m2": -0.97, "asymmetry": 0.66, "isotope": "59Co", "quadrupole_coupling_size_MHz": 9.87, "highest_NQR_line_MHz": 2.02}, "Ir1": {"Vzz_1e21_V_per_m2": -3.2, "asymmetry": 0.03, "Vzz_axis": "at 37° to its shortest bond (to Co)", "isotope": "191Ir", "quadrupole_coupling_size_MHz": 63.2, "highest_NQR_line_MHz": 31.6}, "Ir2": {"Vzz_1e21_V_per_m2": -1.45, "asymmetry": 0.76, "Vzz_axis": "at 64° to its shortest bond (to Ir)", "isotope": "191Ir", "quadrupole_coupling_size_MHz": 28.6, "highest_NQR_line_MHz": 15.6}, "Ir3": {"Vzz_1e21_V_per_m2": 1.62, "asymmetry": 0.27, "Vzz_axis": "at 37° to its shortest bond (to Ir)", "isotope": "191Ir", "quadrupole_coupling_size_MHz": 32.0, "highest_NQR_line_MHz": 16.2}, "Ir4": {"Vzz_1e21_V_per_m2": 3.14, "asymmetry": 0.13, "Vzz_axis": "along c", "isotope": "191Ir", "quadrupole_coupling_size_MHz": 62.0, "highest_NQR_line_MHz": 31.1}}}, "ground_state": {"method": "r²SCAN", "program": "dft", "energy_above_hull_meV_per_atom": 17, "magnetic_order": "ferromagnetic"}, "notes_on_the_results": {"notes": ["At Ir2, a coarser mesh of k-points changes the gradient by 5%.", "By Löwdin's projections in the DFT code, Ir1's d orbitals hold 7.93 electrons, and dxy + dx²−y² − (dxz + dyz)/2 − dz² is +0.04, with z along the axis of Vzz; Ir3's d orbitals hold 7.92 electrons, and dxy + dx²−y² − (dxz + dyz)/2 − dz² is −0.15, with z along the axis of Vzz; Ir4's d orbitals hold 7.95 electrons, and dxy + dx²−y² − (dxz + dyz)/2 − dz² is +0.06, with z along the axis of Vzz. These counts move charge from anions to cations, so they compare only between sites with like neighbours, and to about 0.03 electron. A positive imbalance makes Vzz more positive, but uneven p orbitals, which aren't counted, often outweigh it.", "The gradient at Ir1, Ir2, Ir3 and Ir4 is less sure than the known error says.", "At Co1 and Co2, a coarser mesh of k-points may change the gradient by up to a quarter, or by 0.04 × 10²¹ V/m² where it is small."]}, "run_times": {"this_property": ["r²SCAN single point with electric field gradients (6 atoms, 5,400 k-points, spin-polarised): 2.1 min on 16 vCPUs (Intel Xeon).", "r²SCAN single point with electric field gradients on a coarser k-mesh as a check (6 atoms, 2,450 k-points, spin-polarised): 2.8 min on 16 vCPUs (Intel Xeon).", "r²SCAN single point (6 atoms, 1,152 k-points, spin-polarised): 68 s on 16 vCPUs (AMD EPYC).", "Together these used 97 vCPU-minutes."]}}